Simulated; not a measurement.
{"formula": "YRh2Si2", "space_group": "I4/mmm", "property": "electric field gradients and quadrupole couplings", "method": {"name": "r²SCAN", "program": "dft", "known_error": "In our tests on 74 crystals, 83 quadrupole couplings of various elements lay typically 10% from the measured ones, and within 25% four times in five, though small ones can be far off."}, "notes": ["The gradients are for atoms at rest. Vzz is the tensor's principal value of largest size."], "caution": "Some of these results are doubtful; see the notes after them.", "values": {"sites": {"Y": {"Vzz_1e21_V_per_m2": -3.24, "asymmetry": 0.0}, "Rh": {"Vzz_1e21_V_per_m2": -1.71, "asymmetry": 0.0, "Vzz_axis": "along c"}, "Si": {"Vzz_1e21_V_per_m2": 0.79, "asymmetry": 0.0}}}, "structure": {"cell": {"a": 4.041, "c": 9.949}, "sites": [["Y", "2a", 0, 0, 0], ["Rh", "4d", 0, 0.5, 0.25], ["Si", "4e", 0, 0, 0.3773]], "relaxed_in": "r²SCAN", "starting_structure": "a calculated one from the Materials Project"}, "ground_state": {"method": "r²SCAN", "program": "dft", "energy_above_hull_meV_per_atom": 0, "magnetic_order": "none"}, "notes_on_the_results": {"notes": ["By Löwdin's projections, Rh's d orbitals hold 8.38 electrons, and dxy + dx²−y² − (dxz + dyz)/2 − dz² is −0.12, with z along the axis of Vzz. These counts move charge from anions to cations, so they compare only between sites with like neighbours, and to about 0.03 electron. A positive imbalance makes Vzz more positive, but uneven p orbitals, which aren't counted, often outweigh it.", "At Y and Si, a coarser mesh of k-points may change the gradient by up to a quarter, or by 0.04 × 10²¹ V/m² where it is small."]}, "run_times": {"this_property": ["r²SCAN single point with electric field gradients, 2 runs (5 atoms): 8 s (2,304 k-points) and 13 s (4,800 k-points) on 4 vCPUs (AMD EPYC).", "r²SCAN single point (5 atoms, 1,125 k-points): 6 s on 4 vCPUs (AMD EPYC).", "Together these used 1.8 vCPU-minutes."]}}